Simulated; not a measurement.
{"guest": "I", "face": "CsCl-type RuSi(110)", "about": "I in place of Si, from the face inwards. That bears on whether it gathers at the face of a growing film of RuSi, or is buried in it. The face was cut from the crystal with a = 2.93 Å, with Ru and Si outermost.", "method": "Plane-wave PAW DFT in VASP 6.6.1, with its usual datasets at 450 eV. rev-vdW-DF2 made the structures, from the proposals of the learned potential PET-MAD. RPBE, BEEF-vdW and r²SCAN+rVV10 are single points on those, with all lengths scaled to each one's own lattice. The face is an ideal one, in a small cell with no other defect, and energies are electronic unless they say otherwise. The slab is Ru36Si36, 10.4 Å thick with its lowest 24 atoms held, in a cell of 0.73 nm² by 23.9 Å. Its k-mesh is 3×3 for structures and 4×4 shifted for energies, which are extrapolated from a Gaussian smearing of 0.2 eV, and have a dipole correction. The slab's runs have no spin, and each state was tested for a magnet from one start in rev-vdW-DF2. Against rev-vdW-DF2's, lengths are +0.6% in RPBE, +0.3% in BEEF-vdW, -0.6% in r²SCAN+rVV10. The guest is counted from HI less ½ H2, in the gas, and the atom that it replaces from solid Si, which needn't be in equilibrium with this compound.", "search": "One Si atom was replaced in each of 3 of its planes. At each site, PET-MAD relaxed 32 starts up to 1.5 Å off the site, and DFT the lowest one or two that stayed within 2.4 Å of it and left the other atoms on theirs. Any structure in which whole planes of the film had slid was set aside, even if lower, since these values are for the unfaulted film. The guest may be lower between the atoms, on top of the face, or where a neighbour has filled the site, none of which is sought here, and nor is any barrier.", "known_errors": ["Our check against measurements, mostly quoted ones, had only lone atoms in pure metals, with no halogen and only two on a lattice site. It added the interstitials' zero-point energies. For the deepest H's energy against the enthalpy of solution in the bulk, in 14 cases (H), rev-vdW-DF2 was off by a mean 0.11 eV (24% of their mean size), and by 21% in the changes between them, which met our mark. The first figure is 42% in RPBE, 52% in BEEF-vdW and 23% in r²SCAN+rVV10. For the face's state against the deepest, beside the enthalpy of segregation, in 15 cases (C, S, Si and H), rev-vdW-DF2 was off by a mean 0.29 eV (23% of their mean size), and by 56% in the changes between them, which missed our mark. The first figure is 25% in RPBE, 25% in BEEF-vdW and 30% in r²SCAN+rVV10. Those on a lattice site were off by 0.70 eV (50%) and 0.75 eV (79%), against measurements that we had marked beforehand as weak.", "In random samples, the differences between a case's states and tops moved by a mean 0.01 eV (1% of their mean size) and at most 0.10 eV, in 174 cases, with two more k-points each way in rev-vdW-DF2. Lone atoms' formation energies then moved by a mean 0.01 eV (1% of their mean size) and at most 0.14 eV, in 171 cases. The Bader charges' grid wasn't tested.", "Our DFT code, a second code with its own datasets, differed on the energies between states and tops by a mean 0.02 eV (1% of their mean size) and at most 0.14 eV, in 122 cases, and in r²SCAN+rVV10 by a mean 0.02 eV (1% of their mean size) and at most 0.15 eV, in 122 cases. It didn't repeat the formation energies.", "On lattice sites, a larger slab moved those differences in rev-vdW-DF2 by a mean 0.11 eV (13% of their mean size) and at most 0.53 eV, in 18 cases, and the formation energies by a mean 0.09 eV (5% of their mean size) and at most 0.59 eV, in 20 cases.", "Between the atoms, a larger slab moved those differences in rev-vdW-DF2 by a mean 0.08 eV (4% of their mean size) and at most 0.37 eV, in 9 cases, and the formation energies by a mean 0.05 eV (4% of their mean size) and at most 0.20 eV, in 9 cases.", "With three times the starts, on the same potential, 1 of 119 states and 1 of 15 tops were new or over 0.05 eV lower."], "sites": [{"site_under_the_outermost_atoms_Å": 0.0, "the_guest_lies": "beside or over the vacancy, rather than in it", "formation_energy_eV": {"rev-vdW-DF2": -0.14, "RPBE": 0.43, "BEEF-vdW": -0.02, "r²SCAN+rVV10": -0.15, "range": "0.58 eV, 314% of their mean size", "signs": "differ"}, "energy_over_that_at_4.2_Å_eV": {"rev-vdW-DF2": -5.06, "RPBE": -5.24, "BEEF-vdW": -5.31, "r²SCAN+rVV10": -5.95, "range": "0.89 eV, 17% of their mean size", "signs": "agree"}, "in_rev-vdW-DF2": {"move_off_the_site_Å": 1.39, "height_over_the_clean_face's_outermost_atoms_Å": 1.38, "nearest_neighbours_Å": {"Ru": [2.94, 2.96, 2.99, 3.04], "Si": [3.27, 3.29]}, "bader_charge_e": -0.17, "largest_move_of_a_film_atom_Å": 0.17, "it_and_its_neighbours_Å": "I 0.00 0.00 1.38; Ru 2.41 -0.66 -0.17; Ru -2.44 0.62 -0.17; Ru 1.52 2.06 -0.16; Ru -1.55 -2.10 -0.16; Si -0.97 2.72 -0.16; Si 0.94 -2.75 -0.16"}}, {"site_under_the_outermost_atoms_Å": 2.1, "the_guest_lies": "in the site", "formation_energy_eV": {"rev-vdW-DF2": 4.88, "RPBE": 5.57, "BEEF-vdW": 5.22, "r²SCAN+rVV10": 5.65, "range": "0.77 eV, 14% of their mean size", "signs": "agree"}, "energy_over_that_at_4.2_Å_eV": {"rev-vdW-DF2": -0.04, "RPBE": -0.09, "BEEF-vdW": -0.07, "r²SCAN+rVV10": -0.15, "range": "0.11 eV, of values near zero", "signs": "agree"}, "in_rev-vdW-DF2": {"move_off_the_site_Å": 0.51, "height_over_the_clean_face's_outermost_atoms_Å": -1.62, "nearest_neighbours_Å": {"Ru": [2.51, 2.51, 2.59, 2.62, 2.73, 2.76, 3.01], "Si": [2.93]}, "bader_charge_e": 0.25, "largest_move_of_a_film_atom_Å": 0.96, "it_and_its_neighbours_Å": "I 0.00 0.00 -1.62; Ru -0.64 1.77 0.03; Ru 1.12 -0.89 0.44; Ru -1.51 -1.99 -2.31; Ru 2.49 -0.59 -2.21; Ru -2.54 0.85 -2.11; Ru 1.46 2.29 -2.14; Si 0.98 -2.70 -2.18; Ru 0.48 -1.27 -4.31"}}, {"site_under_the_outermost_atoms_Å": 4.2, "the_guest_lies": "in the site", "formation_energy_eV": {"rev-vdW-DF2": 4.92, "RPBE": 5.66, "BEEF-vdW": 5.29, "r²SCAN+rVV10": 5.8, "range": "0.88 eV, 16% of their mean size", "signs": "agree"}, "in_rev-vdW-DF2": {"move_off_the_site_Å": 0.07, "height_over_the_clean_face's_outermost_atoms_Å": -4.15, "nearest_neighbours_Å": {"Ru": [2.56, 2.56, 2.6, 2.6, 2.61, 2.61, 2.65, 2.65], "Si": [3.02, 3.02, 3.05, 3.05, 3.07, 3.07]}, "bader_charge_e": 0.3, "largest_move_of_a_film_atom_Å": 0.18, "it_and_its_neighbours_Å": "I 0.00 0.00 -4.15; Ru -0.50 1.42 -2.08; Ru 0.50 -1.42 -2.08; Ru -1.49 -2.13 -4.21; Ru 1.50 2.13 -4.21; Ru -2.51 0.71 -4.20; Ru 2.51 -0.71 -4.20; Ru -0.50 1.41 -6.33; Ru 0.50 -1.41 -6.33; Si -1.01 2.84 -4.16; Si 1.01 -2.84 -4.16; Si -2.00 -0.71 -6.34; Si 2.00 0.71 -6.34; Si -2.00 -0.71 -1.93; Si 2.00 0.71 -1.93"}}], "run_times": ["rev-vdW-DF2 single points on a crystal at several volumes in VASP, 2 runs (2 atoms): 370 to 395 s each on 16 vCPUs (AMD EPYC).", "RPBE single points on a crystal at several volumes in VASP, 2 runs (2 atoms): 23 to 31 s each on 16 vCPUs (AMD EPYC).", "BEEF-vdW single points on a crystal at several volumes in VASP, 2 runs (2 atoms): 395 to 431 s each on 16 vCPUs (AMD EPYC).", "r²SCAN+rVV10 single points on a crystal at several volumes in VASP, 2 runs (2 atoms): 89 to 367 s each on 16 vCPUs (AMD EPYC).", "a search with the learned potential PET-MAD, 4 runs (72 atoms): 30 to 86 s each on 16 vCPUs (AMD EPYC, Intel Xeon).", "rev-vdW-DF2 relaxation of a slab in VASP, with the learned potential PET-MAD choosing the steps, 6 runs (72 atoms): 928 to 1,761 s each on 16 vCPUs (AMD EPYC, Intel Xeon).", "rev-vdW-DF2 single point on a slab in VASP, with Bader's charges by critic2, 5 runs (72 atoms): 623 to 1,001 s each on 16 vCPUs (AMD EPYC).", "RPBE, BEEF-vdW and r²SCAN+rVV10 single points on a slab in VASP, 4 runs (72 atoms): 2,609 to 4,927 s each on 16 vCPUs (AMD EPYC, Intel Xeon).", "rev-vdW-DF2 test for spin in VASP, 4 runs (72 atoms): 1,386 to 4,299 s each on 16 vCPUs (AMD EPYC, Intel Xeon).", "rev-vdW-DF2 relaxation of a molecule, and its single points in four functionals, in VASP, 2 runs (2 atoms): 132 to 291 s each on 16 vCPUs (AMD EPYC, Intel Xeon)."]}